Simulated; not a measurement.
{"formula": "VNi4Pt4", "space_group": "I4/mmm", "property": "orbital make-up of the electronic states", "method": {"name": "r²SCAN, with Löwdin's projections of the states", "program": "our DFT code", "known_error": "In our tests on 61 crystals, our DFT code and VASP agreed within 0.05 eV on a centre and 1 point on a share nine times in ten, but another choice of orbitals often changes a share by 10 to 60% of itself, and typically moves a centre by 0.1 eV, or by 0.3 for an early metal's d and 0.7 for a metal's p."}, "notes": ["Our DFT code projects the states on free atoms' orbitals, made orthogonal by Löwdin's method, and our own script averages over energy, so counts and shares are approximate.", "A shell's centre is the mean energy of the middle 80% of its filled states, over all its element's atoms, and its marks are the means around their 10% and 90% points. Its count includes its share of the bonds, so a formally empty shell has one too.", "Energies are from the Fermi level, and states are counted down to −12 eV, or −17 for V 3d. A shell may have gaps between its marks, so its centre is a mean and needn't be a level. Weight in a distant band can pull a mark far out, and the centre too.", "Densities of states are of both spins, and are converged to about 5%, except beside narrow peaks and in dips. Those at the Fermi level are averaged over about 0.1 eV, so beside a steep edge they take in its tail.", "The rest of the states lies in shells that aren't named, such as most elements' outer s, or in no orbital, as between the atoms. Most metals' empty p shells aren't projected on, so their neighbours' counts and shares take in part of that weight.", "These states are calculated without spin–orbit coupling, which would split Pt 5d.", "The remaining notes are on the crystal's structure and ground state.", "r²SCAN can give a metal moments that are too large, or that the real one lacks, and can choose the wrong order."], "values": {"filled_shells": {"V 3d": {"electrons_per_atom": 3.8, "centre_eV": -3.09, "lower_mark_eV": -5.5, "upper_mark_eV": -0.9}, "Ni 3d": {"electrons_per_atom": 8.8, "centre_eV": -2.12, "lower_mark_eV": -4.3, "upper_mark_eV": -0.7}, "Pt 5d": {"electrons_per_atom": 9.0, "centre_eV": -3.91, "lower_mark_eV": -6.2, "upper_mark_eV": -1.2}}, "states_at_the_fermi_level_per_eV_per_atom": 0.72, "mean_states_per_eV_per_atom_in_ranges_from_the_fermi_level": {"−1.5 to 0 eV": 1.36, "−0.3 to 0 eV": 0.71, "0 to 0.3 eV": 0.83, "0 to 1.5 eV": 0.93}, "shares_at_the_fermi_level_percent": {"Ni 3d": 57, "Pt 5d": 26, "V 3d": 8, "the rest": 9}, "states_at_the_fermi_level_per_eV_per_atom_of_its_element": {"V 3d": 0.54, "Ni 3d": 0.92, "Pt 5d": 0.42}}, "structure": {"cell": {"a": 7.867, "c": 3.765}, "sites": [["V", "2a", 0, 0, 0], ["Ni", "8h", 0.341, 0.341, 0], ["Pt", "8i", 0.3183, 0, 0]], "relaxed_in": "r²SCAN", "starting_structure": "a calculated one, made by putting other elements into a structure from the Materials Project or the Crystallography Open Database and relaxing it with the learned potential PET-OMat"}, "ground_state": {"method": "r²SCAN", "program": "our DFT code", "energy_above_hull_meV_per_atom": 5, "magnetic_order": "ferrimagnetic"}, "notes_on_the_results": {"notes": ["Within 1.5 eV of the Fermi level the density of states, per eV and atom and averaged over about 0.1 eV, is highest (2.27) at −1.35 eV. It stays above half of that from −2.88 to −0.63 eV, which reaches beyond those 1.5 eV. Within 1.5 eV of the Fermi level it is lowest (0.39) at the upper end of that range."]}, "run_times": {"this_property": ["Our DFT code, r²SCAN single point with density of states (9 atoms, 11×11×11 k-mesh, 19×19×19 k-mesh for the density of states, spin-polarised): 2.1 min on 16 vCPUs (AMD EPYC)."]}}